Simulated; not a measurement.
{"property": "hyperfine couplings of a paramagnetic defect, as ESR and ENDOR would see them", "host": "hafnon, HfSiO₄", "formula": "HfSiO4", "defect": "Al on a site of Si next to N on a site of O", "symbol": "Al_Si–N_O", "charge": 3, "spin_S": "1/2", "method": "Every coupling is calculated by DFT, and not measured, in the plane-wave PAW program VASP 6.6.1 (a patched build), with the tensors as in Szász, Hornos, Marsman and Gali (Phys. Rev. B 88, 075202). Each is under its method's name: the screened hybrid HSE06; DD-PBE0, an unscreened hybrid with a share of 1/ε∞ = 0.269 of exact exchange (with ε∞ from r²SCAN in our DFT code); the meta-GGA r²SCAN; or the GGA PBEsol. With less exact exchange a trapped carrier tends to spread further. The cell has 180 sites, on r²SCAN's lattice from our DFT code, with the Γ point alone, a cutoff of 400 eV and the PAW files Al_GW, Hf_sv, N, O and Si_GW. The starting structure and the spin came from an earlier search over sites, shapes and spins, in r²SCAN and HSE06 in our DFT code. HSE06 relaxed it at that spin, aiming at forces under 0.05 eV/Å. Each method was then made self-consistent at that one structure and spin, from HSE06's orbitals. The contact term includes VASP's perturbative term for the core's polarisation at N and O, which VASP finds with a GGA's potential in every method. It leaves out the frozen core's polarisation at Al, Hf and Si. No quadrupole coupling is given for Hf, as the field gradient there depends too much on the PAW file or on spin–orbit coupling. The calculation is scalar-relativistic, with no spin–orbit coupling, and so has no g shift and no orbital term. It has no vibrations either. Nuclear spins, moments and abundances are from EasySpin's table, after Stone (IAEA INDC(NDS)-0658 and 0650).", "lab_check": "For nuclei other than transition-metal guests' own, the method passed its check against 73 measured couplings of 45 centres: HSE06's median error in a coupling's size was 7%, with 65 within 30%. DD-PBE0's was 7%, r²SCAN's 10% and PBEsol's 19%. HSE06's median error in 16 measured quadrupole couplings' sizes was 8%, and 58 of 71 centres had the point group of their source's model. Signs weren't checked, and many of the measured values were read from abstracts or from others' tables. Another 8 measured centres have no finished calculation.", "known_error": "In tests in HSE06 on a few centres, the largest coupling of the atom with the most spin changed by up to 7% in a cell twice as large (5 centres, in SiC, AlN, Si₃N₄ and HfO₂), by up to 3% with a higher cutoff and finer grids (9 centres), and by under 1% when relaxed further (10). In the first two of those tests, weaker couplings changed by up to 11% and 6%. All of those were at the Γ point. For five more centres in smaller cells of InGaZnO₄, In₂O₃ and ZnO, three of them at a mean-value point, the higher cutoff and finer grids changed none by over 4%. In narrower gaps the spin reaches further, and the errors are larger: for Se⁺ in Si, in PBEsol, 512 sites on a mesh changed the nearest Si's coupling by about 20%, and a weaker one by over a factor of two. Each PAW file was tested on a few small radicals or free ions, against all-electron X2C in PySCF in the same functional, with the coupling's operator by our own code. Each isotope below has VASP's error in a for the worst test with s-like spin, and for the worst with pure p or d spin, whose a comes from polarisation alone, where there was such a test. Those errors are percentages of the all-electron HSE06 value, and a positive one lies on the side away from zero. With p or d spin, much of r²SCAN's and PBEsol's difference from HSE06 in a is this error in the core's treatment, so b and the atoms' spins compare the functionals more fairly. The field gradients weren't tested in that way. Quadrupole couplings of B, Zn, Ga, Ge and In may be somewhat off. Searching 61 defects again, with three times the random moves, found a lower state at 7 of their 183 stable charges (4%).", "definitions": "Couplings are for H = S·A·I, with the state's whole spin S, and include the sign of the isotope's magnetic moment. The isotropic part a is the contact term. The axial part b is half of the dipolar principal value of largest size, so an axial tensor has a + 2b along its axis and a − b across it. At g = 2, 28.0 MHz splits a line by 1 mT. Vzz is the electric field gradient's principal value of largest size, and η is |Vxx − Vyy|/|Vzz|. In the methods other than HSE06, b and Vzz are from the principal values whose axes lie nearest to HSE06's. An atom's spin is the net spin, in electrons, of all the space that is nearer to it than to any other atom, so a vacancy's is shared among its neighbours. The parts by angular momentum are those within its PAW sphere, which misses much of a diffuse orbital and can take in some of a neighbour's. Places are in Å from the defect's middle. They and the axes are in the Cartesian frame of the primitive cell below. A small v is a vacancy.", "notes": ["The quadrupole coupling of Al may be somewhat too small, through its PAW file."], "structure_in_HSE06": {"in_words": "One Al lies between the sites, with 4 O at 1.70 to 1.81 Å. One N lies between the sites, with 1 O at 1.16 Å. A 4-fold site of Si is empty, 1.78 Å from the Al and 1.13 Å from the N. A 3-fold site of O is empty, 2.97 Å from the Al and 1.26 Å from the N. The two empty sites are 1.62 Å apart. Those two atoms are 2.91 Å apart.", "atoms_as_element_x_y_z_spin": ["Al -1.15 -1.44 -0.30 0.00", "N 0.88 0.63 -0.17 0.71", "O 1.32 0.13 -1.12 0.23", "O -1.18 -0.30 -1.56 0.01", "O 0.05 -1.40 0.92 0.00", "O -2.89 -1.41 0.18 0.00", "O -1.06 -3.19 -0.76 0.00", "Hf 0.12 3.28 1.19 0.00", "O 0.14 1.85 2.93 0.00", "Hf 0.14 -0.32 2.79 0.00", "O 1.32 3.01 -0.69 0.00", "O 3.51 1.00 0.10 0.01", "O -1.89 -0.07 2.25 0.00", "O -1.07 3.04 -0.67 0.01", "O 2.17 -0.18 2.24 0.01", "Si -3.15 -0.11 1.22 0.00", "Si 0.22 -3.46 -1.82 0.00", "O -1.92 -3.53 1.57 0.00", "O -3.21 -2.26 -2.17 0.00"]}, "spin_on_all_atoms_by_element": {"HSE06": {"Al": 0.0, "Hf": 0.03, "N": 0.71, "O": 0.27, "Si": 0.0}, "DD-PBE0": {"Al": 0.0, "Hf": 0.03, "N": 0.71, "O": 0.26, "Si": 0.0}, "r²SCAN": {"Al": 0.0, "Hf": 0.03, "N": 0.7, "O": 0.27, "Si": 0.0}, "PBEsol": {"Al": 0.0, "Hf": 0.04, "N": 0.67, "O": 0.29, "Si": 0.0}}, "isotopes": {"¹⁴N": {"I": "1", "γ/2π_MHz/T": 3.078, "Q_barn": 0.02044, "natural_abundance_percent": 99.632, "tests_on_radicals": {"with s-like spin": {"all_electron_a_in_HSE06_MHz": 127, "VASP's_error_percent": {"HSE06": 2, "r²SCAN": 13, "PBEsol": 5}}, "with pure p spin": {"all_electron_a_in_HSE06_MHz": 26.2, "VASP's_error_percent": {"HSE06": 6, "r²SCAN": 67, "PBEsol": 22}}, "VASP's_error_in_b_in_HSE06_percent": 3}}, "²⁷Al": {"I": "5/2", "γ/2π_MHz/T": 11.103, "Q_barn": 0.1466, "natural_abundance_percent": 100.0, "tests_on_radicals": {"with s-like spin": {"all_electron_a_in_HSE06_MHz": 640, "VASP's_error_percent": {"HSE06": -1, "r²SCAN": -5, "PBEsol": 0}}, "with pure p spin": {"all_electron_a_in_HSE06_MHz": -118, "VASP's_error_percent": {"HSE06": 4, "r²SCAN": 11, "PBEsol": -4}}, "VASP's_error_in_b_in_HSE06_percent": 0}}, "¹⁷O": {"I": "5/2", "γ/2π_MHz/T": -5.774, "Q_barn": -0.0256, "natural_abundance_percent": 0.038, "tests_on_radicals": {"with s-like spin": {"all_electron_a_in_HSE06_MHz": -275, "VASP's_error_percent": {"HSE06": 3, "r²SCAN": 15, "PBEsol": 6}}, "with pure p spin": {"all_electron_a_in_HSE06_MHz": -58.8, "VASP's_error_percent": {"HSE06": 5, "r²SCAN": 69, "PBEsol": 19}}, "VASP's_error_in_b_in_HSE06_percent": 2}}, "¹⁷⁷Hf": {"I": "7/2", "γ/2π_MHz/T": 1.728, "Q_barn": 3.37, "natural_abundance_percent": 18.6, "tests_on_radicals": {"with pure d spin": "none", "with s-like spin": {"all_electron_a_in_HSE06_MHz": 511, "VASP's_error_percent": {"HSE06": 10, "r²SCAN": 10, "PBEsol": 12}}, "VASP's_error_in_b_in_HSE06_percent": -7}}, "²⁹Si": {"I": "1/2", "γ/2π_MHz/T": -8.465, "natural_abundance_percent": 4.6832, "tests_on_radicals": {"with s-like spin": {"all_electron_a_in_HSE06_MHz": -416, "VASP's_error_percent": {"HSE06": 1, "r²SCAN": -5, "PBEsol": 2}}, "with pure p spin": {"all_electron_a_in_HSE06_MHz": -145, "VASP's_error_percent": {"HSE06": 3, "r²SCAN": -15, "PBEsol": 8}}, "VASP's_error_in_b_in_HSE06_percent": -1}}}, "about_the_shells": "No symmetry was imposed on the runs. The approximate point group has those of the crystal's operations that keep the nearby atoms within 0.07 Å (0.2 Å in a flexible network, if its bonds match), and the main spins and their couplings within 15%, in HSE06 or on a mesh if one was run. Spins and tensors are averaged over it, since the supercell and its k-point often have less symmetry than the defect. Where they split like nuclei by more than that, the group found is too low. A shell is the nuclei of one element that lie about as far from the defect's middle and whose principal values match within about 5% of the largest, by symmetry or by chance. Its values are their mean, and its place, neighbours and axis are those of one of them. Only the defect's own atoms, those with the most spin and the most strongly coupled are given, and none that lies nearly as close to the defect's image in the next cell. The values are for one frozen structure, whose spin can be gathered on fewer atoms than ESR finds. A real centre that hops or tunnels between like distortions shows their average, and one on another of the host's sites may differ.", "approximate_point_group": "C1", "shells": [{"nucleus": "¹⁴N", "count": 1, "role": "the defect's own and the one with the most spin in HSE06", "place_Å": "0.88 0.63 -0.17", "neighbours": "1 O at 1.16 Å", "spin_on_each_atom": {"HSE06": 0.707, "DD-PBE0": 0.71, "r²SCAN": 0.697, "PBEsol": 0.667}, "spin_in_its_sphere_in_HSE06": {"s": 0.015, "p": 0.499}, "isotropic_a_MHz": {"HSE06": 20.5, "DD-PBE0": 21.1, "r²SCAN": 35.2, "PBEsol": 10.5}, "core's_part_of_a_in_HSE06_MHz": -42.9, "axial_b_MHz": {"HSE06": 42.3, "DD-PBE0": 42.5, "r²SCAN": 42.6, "PBEsol": 38.2}, "principal_values_in_HSE06_MHz": [105, -23.9, -19.5], "axis_of_b_in_HSE06": "0.90 0.01 0.43", "quadrupole_coupling_eQVzz/h_MHz": {"HSE06": 7.42, "DD-PBE0": 7.49, "r²SCAN": 6.88, "PBEsol": 6.41}, "η_in_HSE06": 0.35}, {"nucleus": "²⁷Al", "count": 1, "role": "the defect's own", "place_Å": "-1.15 -1.44 -0.30", "from_the_nearest_atom_with_the_most_spin_Å": 2.91, "neighbours": "4 O at 1.70 to 1.81 Å", "spin_on_each_atom": {"HSE06": 0.0, "DD-PBE0": 0.0, "r²SCAN": 0.0, "PBEsol": 0.001}, "isotropic_a_MHz": {"HSE06": -0.55, "DD-PBE0": -0.56, "r²SCAN": -0.36, "PBEsol": -0.43}, "axial_b_MHz": {"HSE06": 0.7, "DD-PBE0": 0.7, "r²SCAN": 0.69, "PBEsol": 0.68}, "principal_values_in_HSE06_MHz": [-1.31, -1.19, 0.84], "axis_of_b_in_HSE06": "0.72 0.69 -0.07", "quadrupole_coupling_eQVzz/h_MHz": {"HSE06": -13.9, "DD-PBE0": -13.9, "r²SCAN": -13.3, "PBEsol": -13.3}, "η_in_HSE06": 0.68}, {"nucleus": "¹⁷O", "count": 1, "place_Å": "1.32 0.13 -1.12", "from_the_nearest_atom_with_the_most_spin_Å": 1.16, "neighbours": "1 N at 1.16 Å and 2 Hf at 2.41 to 2.64 Å", "spin_on_each_atom": {"HSE06": 0.227, "DD-PBE0": 0.226, "r²SCAN": 0.232, "PBEsol": 0.239}, "spin_in_its_sphere_in_HSE06": {"s": 0.002, "p": 0.158}, "isotropic_a_MHz": {"HSE06": -12.2, "DD-PBE0": -13.0, "r²SCAN": -20.1, "PBEsol": 0.82}, "core's_part_of_a_in_HSE06_MHz": 32.0, "axial_b_MHz": {"HSE06": -45.9, "DD-PBE0": -46.1, "r²SCAN": -43.6, "PBEsol": -42.8}, "principal_values_in_HSE06_MHz": [-104, 40.4, 27.1], "axis_of_b_in_HSE06": "0.88 -0.03 0.46", "quadrupole_coupling_eQVzz/h_MHz": {"HSE06": 7.65, "DD-PBE0": 7.72, "r²SCAN": 7.52, "PBEsol": 6.53}, "η_in_HSE06": 0.03}, {"nucleus": "¹⁷⁷Hf", "count": 1, "place_Å": "3.61 -0.21 -1.79", "from_the_nearest_atom_with_the_most_spin_Å": 3.29, "neighbours": "8 O at 2.00 to 2.41 Å", "spin_on_each_atom": {"HSE06": 0.015, "DD-PBE0": 0.015, "r²SCAN": 0.017, "PBEsol": 0.022}, "spin_in_its_sphere_in_HSE06": {"s": 0.001, "p": 0.002, "d": 0.011}, "isotropic_a_MHz": {"HSE06": 21.3, "DD-PBE0": 21.0, "r²SCAN": 22.7, "PBEsol": 27.1}, "axial_b_MHz": {"HSE06": 3.0, "DD-PBE0": 2.98, "r²SCAN": 3.06, "PBEsol": 3.66}, "principal_values_in_HSE06_MHz": [27.3, 18.5, 18.2], "axis_of_b_in_HSE06": "0.97 -0.08 -0.22"}, {"nucleus": "¹⁷⁷Hf", "count": 1, "place_Å": "0.00 -0.19 -3.38", "from_the_nearest_atom_with_the_most_spin_Å": 3.44, "neighbours": "8 O at 2.07 to 2.64 Å", "spin_on_each_atom": {"HSE06": 0.011, "DD-PBE0": 0.01, "r²SCAN": 0.013, "PBEsol": 0.017}, "spin_in_its_sphere_in_HSE06": {"p": 0.001, "d": 0.007}, "isotropic_a_MHz": {"HSE06": 5.26, "DD-PBE0": 5.17, "r²SCAN": 5.7, "PBEsol": 8.65}, "axial_b_MHz": {"HSE06": 1.33, "DD-PBE0": 1.32, "r²SCAN": 1.43, "PBEsol": 1.76}, "principal_values_in_HSE06_MHz": [7.93, 4.03, 3.83], "axis_of_b_in_HSE06": "0.65 0.13 0.75"}, {"nucleus": "¹⁷O", "count": 1, "place_Å": "2.17 -0.18 2.24", "from_the_nearest_atom_with_the_most_spin_Å": 2.85, "neighbours": "1 Si at 1.63 Å and 2 Hf at 2.11 to 2.33 Å", "spin_on_each_atom": {"HSE06": 0.01, "DD-PBE0": 0.01, "r²SCAN": 0.011, "PBEsol": 0.013}, "spin_in_its_sphere_in_HSE06": {"s": 0.001, "p": 0.007}, "isotropic_a_MHz": {"HSE06": -3.85, "DD-PBE0": -3.84, "r²SCAN": -4.75, "PBEsol": -4.26}, "core's_part_of_a_in_HSE06_MHz": 1.21, "axial_b_MHz": {"HSE06": -1.84, "DD-PBE0": -1.83, "r²SCAN": -2.06, "PBEsol": -2.09}, "principal_values_in_HSE06_MHz": [-7.54, -2.03, -1.99], "axis_of_b_in_HSE06": "0.43 -0.36 0.82", "quadrupole_coupling_eQVzz/h_MHz": {"HSE06": -3.07, "DD-PBE0": -3.07, "r²SCAN": -2.86, "PBEsol": -2.76}, "η_in_HSE06": 0.89}, {"nucleus": "¹⁷O", "count": 1, "place_Å": "-1.07 3.04 -0.67", "from_the_nearest_atom_with_the_most_spin_Å": 3.14, "neighbours": "1 Si at 1.63 Å and 2 Hf at 2.14 to 2.22 Å", "spin_on_each_atom": {"HSE06": 0.005, "DD-PBE0": 0.005, "r²SCAN": 0.006, "PBEsol": 0.007}, "spin_in_its_sphere_in_HSE06": {"p": 0.004}, "isotropic_a_MHz": {"HSE06": -1.36, "DD-PBE0": -1.35, "r²SCAN": -1.84, "PBEsol": -1.5}, "core's_part_of_a_in_HSE06_MHz": 0.64, "axial_b_MHz": {"HSE06": -1.0, "DD-PBE0": -0.99, "r²SCAN": -1.17, "PBEsol": -1.19}, "principal_values_in_HSE06_MHz": [-3.37, -0.38, -0.32], "axis_of_b_in_HSE06": "-0.37 0.91 -0.19", "quadrupole_coupling_eQVzz/h_MHz": {"HSE06": -2.43, "DD-PBE0": -2.44, "r²SCAN": -2.25, "PBEsol": -2.21}, "η_in_HSE06": 0.77}, {"nucleus": "²⁹Si", "count": 1, "place_Å": "0.11 3.06 -1.80", "from_the_nearest_atom_with_the_most_spin_Å": 3.02, "neighbours": "4 O at 1.62 to 1.64 Å", "spin_on_each_atom": {"HSE06": 0.001, "DD-PBE0": 0.001, "r²SCAN": 0.001, "PBEsol": 0.001}, "isotropic_a_MHz": {"HSE06": -0.02, "DD-PBE0": 0.0, "r²SCAN": -0.15, "PBEsol": -0.05}, "axial_b_MHz": {"HSE06": -0.48, "DD-PBE0": -0.48, "r²SCAN": -0.48, "PBEsol": -0.47}, "principal_values_in_HSE06_MHz": [-0.98, 0.48, 0.44], "axis_of_b_in_HSE06": "-0.24 0.84 -0.48"}], "agreement_between_methods": {"about": "Each is against HSE06. The overlap is 1 − Σ|s − s′|/Σ(|s| + |s′|) over all atoms, and is 1 where their spins are the same. The counts and the mean are over the shells above that have a principal value of 5 MHz or more in HSE06, and the mean is of the changes' sizes, in the principal value whose axis lies nearest to that of HSE06's largest. DD-PBE0 has nearly HSE06's share of exact exchange in this host, so their agreement is little test.", "DD-PBE0": {"overlap_of_the_atoms'_spins": 1.0, "shells_with_the_same_sign_of_a": "5 of 5", "same_strongest_shell": true, "mean_change_in_the_largest_principal_value_percent": 1}, "r²SCAN": {"overlap_of_the_atoms'_spins": 0.98, "shells_with_the_same_sign_of_a": "5 of 5", "same_strongest_shell": true, "mean_change_in_the_largest_principal_value_percent": 10}, "PBEsol": {"overlap_of_the_atoms'_spins": 0.95, "shells_with_the_same_sign_of_a": "4 of 5", "same_strongest_shell": true, "mean_change_in_the_largest_principal_value_percent": 25}}, "host_crystal": {"space_group": "I4_1/amd", "primitive_cell_Å": ["3.2906 3.2906 2.9854", "-3.2906 -3.2906 2.9854", "3.2906 -3.2906 -2.9854"], "supercell_matrix": [[3, 1, 1], [-1, 0, 2], [-2, -3, -2]], "nearest_image_Å": 13.7}, "run_times": ["a rough start in PBEsol or PBEsol+U, an HSE06 relaxation, and the couplings in HSE06 and then in the three other methods, in VASP (180 atoms): 18,693 s on 16 vCPUs (Intel Xeon)."]}